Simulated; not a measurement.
{"formula": "Na2Ti3O7", "space_group": "P2_1/m", "property": "the optical frequencies, with the atoms that move in each", "method": {"name": "lattice dynamics at Γ, starting from the crystal as relaxed in BEEF-vdW", "program": "VASP 6.6.1", "run_in": "BEEF-vdW", "as_run": ["VASP calculated the vibrations at Γ from displacements in BEEF-vdW, for the relaxed crystal."], "in_general": "The harmonic frequencies at the zone centre of the primitive cell are calculated in the ground state's own method and magnetic order, for a metal or an insulator. They leave out the longitudinal shift, anharmonicity and the rest of the zone, so they can't show that a crystal is stable. Against 15 or more crystals' measurements, r²SCAN's and HSE06's highest frequency was typically 2 or 3% off, more if soft. Our DFT code gives the force constants, or VASP the forces on displaced atoms, from which our own scripts take them. The scripts impose the crystal's symmetry and the acoustic sum rule, and find the modes."}, "notes": ["VASP calculated the vibrations at Γ from displacements in BEEF-vdW, for the relaxed crystal."], "values": {"lowest_optical_vibration_at_Γ_in_cm⁻¹": 61, "highest_vibration_at_Γ_without_the_longitudinal_shift_in_cm⁻¹": 867}, "structure": {"cell": {"a": 8.656, "b": 3.815, "c": 9.273, "beta": 101.71}, "sites": [["Na", "2e", 0.0026, 0.25, 0.1562], ["Na", "2e", 0.1835, 0.25, 0.595], ["Ti", "2e", 0.532, 0.25, 0.2786], ["Ti", "2e", 0.6486, 0.25, 0.9847], ["Ti", "2e", 0.7479, 0.25, 0.6725], ["O", "2e", 0.3052, 0.25, 0.3185], ["O", "2e", 0.4148, 0.25, 0.0444], ["O", "2e", 0.5135, 0.25, 0.7527], ["O", "2e", 0.6515, 0.25, 0.4594], ["O", "2e", 0.7197, 0.25, 0.1858], ["O", "2e", 0.8248, 0.25, 0.9087], ["O", "2e", 0.9424, 0.25, 0.6538]], "relaxed_in": "BEEF-vdW", "starting_structure": "a measured one from the Crystallography Open Database"}, "notes_on_the_results": {"notes": ["Optical vibrations at Γ in cm⁻¹, each with the element that has the largest share of its kinetic energy: 61 (88% Na), 62 (85% Na), 99 (40% Ti), 99 (70% Ti), 110 (84% Na), 116 (55% Na), 117 (75% Na), 117 (59% Na), 132 (72% Na), 144 (52% O), 145 (52% Ti), 148 (50% Na), 155 (72% Na), 160 (76% Ti), 163 (37% Na), 174 (38% O), 181 (66% Ti), 182 (73% Ti), 187 (48% Na), 206 (51% O), 207 (69% O), 208 (58% Na), 215 (55% Na), 216 (78% O), 222 (85% O), 242 (62% O), 245 (42% Na), 246 (67% O), 248 (73% O), 259 (55% Ti), 263 (58% Ti), 268 (74% O), 268 (72% O), 270 (64% O), 277 (77% O), 277 (80% O), 281 (50% O), 288 (81% O), 291 (50% O), 304 (75% O), 308 (76% O), 310 (56% O), 334 (86% O), 352 (89% O), 359 (89% O), 372 (90% O), 379 (63% O), 387 (92% O), 417 (92% O), 418 (89% O), 438 (95% O), 453 (88% O), 461 (82% O), 468 (95% O), 473 (84% O), 513 (71% O), 529 (81% O), 530 (98% O), 539 (72% O), 573 (99% O), 600 (99% O), 632 (67% O), 651 (69% O), 688 (89% O), 707 (89% O), 784 (79% O), 798 (80% O), 856 (77% O), 867 (82% O). In a polar crystal these are the transverse frequencies.", "Each element's frequency in cm⁻¹, if one of its atoms moved in every primitive cell, all in step, with the other atoms held, as a root mean square over sites and directions: Na 166, Ti 331 and O 441. That leaves out the forces between an atom and its own copies, the nearest 3.8 Å away, so an atom that moved alone could be far faster. The root mean square of all the frequencies at Γ, with the three acoustic ones as zero, is 381 cm⁻¹."]}, "run_times": {"this_calculation": ["VASP, BEEF-vdW forces in one displaced cell for Γ phonons, 48 runs (24 atoms, 30 k-points): 2.6 to 12 min each on 16 vCPUs, summing to 3.5 h."]}}